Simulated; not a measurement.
{"material": "amorphous Sb₅₂Sn₁₂Te₃₆", "nominal_atomic_percent": {"Sb": 52.0, "Sn": 12.0, "Te": 36.0}, "how_its_cells_were_made": "A learned potential (a NEP) cooled 6 melts of about 100 atoms (starting temperature 1200 K) at 0.7 to 6.3 K/ps, under 0.3 GPa, and another, PET-MAD, annealed them. VASP, in r²SCAN+rVV10 without spin, then relaxed each glass's atoms and volume at 0 K. The melts were cooled under a load, which was chosen to bring six trial glasses near their measured densities. So fast a quench leaves more disorder than a real glass has, and the composition may really crystallise or unmix.", "remarks": ["Some of these results are doubtful; see the notes after them."], "cell": "Number 2 of 5. One cell's values scatter about the glass's.", "atoms_in_the_cell": {"Sb": 52, "Sn": 12, "Te": 36}, "structure": {"method": "A learned potential's quench, last relaxed in r²SCAN+rVV10 by our DFT code.", "cubic_cell_side_angstrom": 14.962, "positions_angstrom": {"Sb": [[2.49, 1.61, 14.23], [7.21, 14.23, 13.09], [13.26, 3.88, 14.32], [2.34, 3.33, 4.99], [0.25, 9.97, 7.13], [5.59, 7.17, 3.73], [10.94, 7.82, 8.34], [11.54, 7.51, 5.51], [3.92, 7.97, 6.89], [3.74, 2.49, 11.71], [8.73, 7.97, 4.87], [6.74, 9.06, 1.77], [2.91, 14.44, 3.22], [9.22, 10.53, 11.33], [11.74, 2.4, 1.92], [12.77, 0.25, 0.29], [4.61, 10.48, 5.31], [8.24, 5.67, 6.65], [4.8, 5.02, 0.4], [13.99, 13.1, 3.94], [3.24, 9.46, 13.83], [8.88, 7.12, 2.04], [0.71, 4.1, 10.83], [10.32, 0.62, 3.87], [10.14, 11.03, 3.53], [6.86, 12.63, 2.98], [0.29, 14.18, 1.53], [3.82, 12.1, 7.53], [6.34, 10.1, 10.8], [3.85, 2.19, 2.8], [11.58, 13.4, 2.42], [13.83, 10.48, 2.71], [11.33, 9.56, 0.2], [11.06, 14.24, 12.87], [8.76, 12.89, 5.14], [6.26, 5.78, 10.72], [7.79, 2.37, 9.72], [12.04, 10.35, 5.61], [8.68, 10.56, 14.28], [6.96, 4.92, 2.44], [5.18, 13.92, 4.92], [2.28, 13.77, 13.77], [0.35, 11.49, 0.37], [5.25, 3.55, 8.76], [2.39, 5.31, 12.96], [11.24, 3.78, 11.91], [10.33, 10.65, 7.99], [9.24, 13.3, 14.94], [3.69, 7.06, 11.08], [4.28, 13.25, 0.89], [9.25, 2.98, 0.53], [11.23, 2.93, 7.51]], "Sn": [[12.79, 10.4, 11.02], [0.57, 4.9, 1.12], [5.4, 7.72, 14.63], [7.68, 10.52, 6.72], [3.34, 12.87, 11.12], [7.76, 0.3, 2.12], [12.95, 4.32, 4.38], [14.72, 1.0, 8.09], [11.13, 14.02, 8.04], [0.84, 8.37, 3.22], [14.22, 13.47, 11.06], [5.14, 0.77, 7.68]], "Te": [[5.63, 11.72, 13.18], [14.02, 13.04, 8.18], [0.25, 2.65, 3.15], [3.08, 6.23, 2.65], [8.35, 0.91, 7.43], [9.56, 4.72, 9.61], [13.58, 6.59, 2.43], [13.58, 8.16, 9.22], [12.45, 0.81, 5.82], [9.79, 4.01, 4.96], [5.74, 0.86, 0.11], [1.52, 0.23, 10.37], [0.72, 10.94, 11.43], [14.81, 1.82, 13.06], [2.25, 5.87, 8.98], [9.27, 13.28, 10.7], [7.38, 7.7, 12.63], [6.49, 8.08, 8.29], [10.11, 5.34, 14.15], [6.13, 3.77, 12.86], [5.25, 0.28, 10.71], [1.86, 11.36, 4.98], [6.4, 12.32, 8.82], [0.69, 7.45, 5.93], [12.08, 1.23, 9.95], [2.67, 9.71, 8.83], [0.96, 7.59, 13.92], [2.27, 0.86, 6.35], [9.27, 1.66, 12.94], [11.68, 8.23, 12.71], [12.64, 11.82, 14.07], [13.6, 4.5, 7.32], [13.59, 5.72, 12.0], [6.21, 1.66, 4.32], [3.08, 10.47, 1.55], [5.59, 4.76, 6.21]]}}, "density": {"method": "The volume that VASP's r²SCAN+rVV10 gave after the learned potential's quench.", "known_error": "It was about 4% under the measured density in 32 chalcogenide glasses and films.", "g_per_cm3": 6.12}, "thermal_conductivity": {"method": "Calculated by the harmonic theory of Allen and Feldman, in r²SCAN+rVV10 without spin, by our plane-wave PAW DFT code. That relaxed the cell's atoms again at its volume, to 0.003 eV/Å, and found its force constants by perturbation theory, at 300 eV and Γ. They were interpolated to 4×4×4 wavevectors. The long-ranged forces of the Born charges are left out in this cell, where the filled and empty levels at that k-point, which may be a defect's, lie within 0.5 eV, and the levels there are smeared by 0.05 eV. A mode's diffusivity sums its couplings to the others by the heat flux, and we gave that sum's delta function a Gaussian's standard deviation of 0.27 meV, which is four spacings of the lower half of the modes. The modes have Bose–Einstein statistics, and the structure is frozen at every temperature. Anharmonicity, the long free paths of sound waves, any electrons' heat and a film's interfaces are left out.", "known_error": "It usually reads low, and it failed its check on changes. For about 35 chalcogenide glasses and films at room temperature, it gave a median of about 0.75 of the measured value, and 0.6 to 1.15 for eight in ten. Most bulk selenides read about 0.7, as did Ge₂Sb₂Te₅, the best-measured film, while one laboratory's films and two Te-rich glasses mostly read high. It followed the changes among bulk Ge–Ga–Se glasses, but among like tellurides it did worse than assuming none. Other temperatures are unchecked, and many such glasses soften or crystallise below 600 K.", "at_300_k_w_per_m_k": 0.191, "along_x_y_and_z_at_300_k_w_per_m_k": [0.2, 0.184, 0.188], "by_temperature_w_per_m_k": {"100 K": 0.179, "150 K": 0.186, "200 K": 0.189, "250 K": 0.19, "300 K": 0.191, "400 K": 0.191, "500 K": 0.192, "600 K": 0.192}}, "notes_on_the_results": {"remarks": ["3 of the 6 melts showed Bragg peaks at first, and ended amorphous only when cooled again, faster.", "1 of the 6 melts ended with crystallites or stacked layers, and is left out."]}, "run_times": ["r²SCAN+rVV10 relaxation, perturbation theory and Allen–Feldman sums in our DFT code (100 atoms): 3,086 s on 16 vCPUs (AMD EPYC)."]}